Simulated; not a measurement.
{"formula": "RbKAg2Br4", "space_group": "I222", "property": "band gap", "method": {"name": "HSE06, without phonons or spin–orbit coupling, but for the values that name the coupling", "program": "dft", "known_error": "In our tests on 80 compounds of Cu or Ag, HSE06 missed the measured gap by 0.35 eV on average, and was usually too narrow."}, "notes": ["HSE06's band edges were sought on its k-mesh, at points where the ground state's bands lie at or near their edges, and where its own levels pointed to a narrower gap. So a place that symmetry doesn't fix is usually taken from those bands, and is only rough.", "Coordinates of k are in the reciprocal axes of the conventional cell."], "structure": {"cell": {"a": 7.835, "b": 7.932, "c": 8.106}, "sites": [["Rb", "2a", 0, 0, 0], ["K", "2c", 0, 0, 0.5], ["Ag", "4j", 0, 0.5, 0.1836], ["Br", "8k", 0.2306, 0.282, 0.779]], "relaxed_in": "r²SCAN+rVV10", "starting_structure": "a calculated one from the Alexandria database"}, "values": {"band_gap_eV": 2.58, "gap_type": "indirect", "valence_top_at": "zone-boundary point k = (0, 0, 1)", "conduction_bottom_at": "Γ", "least_direct_gap_eV": 3.37, "least_direct_gap_at": "near k = (0, 0, 0.33)", "band_gap_with_spin_orbit_eV": 2.57}, "ground_state": {"method": "r²SCAN+rVV10", "program": "dft", "energy_above_hull_meV_per_atom": 48, "band_gap_eV": 1.88, "magnetic_order": "none"}, "notes_on_the_results": {"notes": ["The gap with spin–orbit coupling is HSE06's, less the 0.01 eV that the coupling takes from the gap in r²SCAN on this structure."]}, "run_times": {"this_property": ["HSE06 single point with band energies (8 atoms, 32 k-points, bands at 1 k-point): 19 s on 16 vCPUs (Intel Xeon).", "r²SCAN single point, 2 runs (8 atoms): 15 s (32 k-points) and 43 s (192 k-points) on 4 vCPUs (Intel Xeon).", "r²SCAN single point with band energies, 2 runs (8 atoms, 32 k-points): 13 s (bands at 16 k-points) and 35 s (bands at 51 k-points) on 4 vCPUs (Intel Xeon).", "r²SCAN+SOC single point with band energies (8 atoms, 32 k-points, with a search for the band edges over many further k-points): 28 s on 16 vCPUs (Intel Xeon).", "Together these used 20 vCPU-minutes.", "Of these, the runs added for a study of the band edges with spin–orbit coupling (methods run: r²SCAN, r²SCAN+SOC) used 15 vCPU-minutes.", "A calculation may also rest on runs that weren't added for it."]}}